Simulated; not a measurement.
{"material": "amorphous Lu₃₇Hf₃₄Ti₂₉ oxide", "nominal_atomic_percent": {"Hf": 12.08, "Lu": 13.14, "O": 64.48, "Ti": 10.3}, "how_its_cells_were_made": "The learned potential PET-MAD-S 1.6 cooled 6 melts of about 99 atoms (starting temperature 4200 to 4500 K) at 92 to 98 K/ps, with its pressure corrected to DFT's, to 45% of their starting temperature, and then to 300 K in a few ps. VASP, in r²SCAN+rVV10 without spin, then relaxed each glass's atoms and volume at 0 K. Springs kept the hot anions from pairing. So fast a quench leaves more disorder than a real glass has, and the composition may really crystallise or unmix.", "cell": "Number 5 of 6. One cell's values scatter about the glass's.", "atoms_in_the_cell": {"Hf": 12, "Lu": 14, "O": 65, "Ti": 10}, "structure": {"method": "A learned potential's quench, last relaxed in r²SCAN+rVV10 by our DFT code.", "cubic_cell_side_angstrom": 10.881, "positions_angstrom": {"Hf": [[3.06, 0.54, 6.93], [8.95, 9.42, 6.32], [4.58, 2.99, 8.69], [3.16, 5.05, 3.13], [5.14, 9.27, 4.93], [0.23, 6.99, 3.21], [8.48, 5.41, 1.91], [9.43, 2.08, 2.39], [8.72, 10.15, 10.47], [1.03, 2.75, 4.36], [5.29, 5.54, 0.43], [3.17, 8.31, 2.08]], "Lu": [[6.6, 1.34, 5.16], [2.45, 7.52, 5.88], [7.32, 4.37, 7.67], [0.61, 10.52, 1.32], [7.9, 8.54, 3.47], [1.28, 8.27, 9.66], [4.57, 7.07, 8.32], [4.1, 10.17, 10.21], [6.02, 0.13, 1.93], [0.78, 10.34, 4.73], [9.62, 1.46, 7.35], [6.32, 6.37, 5.33], [8.08, 2.7, 10.49], [6.61, 0.21, 8.34]], "O": [[0.02, 4.88, 7.36], [4.57, 5.05, 4.64], [2.4, 3.0, 2.75], [10.58, 10.65, 6.55], [4.21, 0.95, 1.07], [8.55, 0.99, 9.29], [5.46, 2.03, 3.43], [0.96, 8.87, 2.78], [10.44, 2.77, 5.83], [9.1, 7.52, 7.28], [3.27, 8.64, 8.97], [5.31, 3.96, 6.94], [8.47, 9.61, 8.41], [3.14, 5.78, 7.13], [4.95, 0.2, 6.1], [4.96, 9.1, 1.2], [8.32, 1.99, 4.03], [7.78, 9.5, 1.52], [10.19, 3.72, 3.56], [3.2, 2.79, 10.2], [8.21, 5.12, 5.79], [10.81, 2.54, 8.84], [5.92, 7.73, 3.76], [4.07, 6.4, 1.82], [2.14, 4.33, 4.93], [0.03, 6.28, 9.66], [4.49, 3.89, 1.64], [4.51, 0.84, 8.61], [5.48, 7.27, 10.28], [6.89, 4.35, 0.72], [1.24, 5.37, 2.35], [1.93, 0.61, 8.74], [0.22, 1.07, 3.2], [6.51, 2.64, 9.0], [9.54, 0.7, 0.91], [5.97, 8.95, 8.27], [3.14, 2.73, 7.21], [7.33, 4.37, 3.34], [6.62, 6.42, 7.68], [7.27, 1.91, 1.54], [4.69, 4.9, 9.53], [6.47, 10.46, 10.48], [1.93, 1.26, 5.36], [10.15, 6.47, 1.31], [9.03, 6.67, 3.46], [4.61, 7.7, 6.12], [6.98, 6.76, 1.48], [1.49, 1.49, 0.58], [7.24, 8.47, 5.7], [7.85, 0.2, 6.5], [8.78, 4.36, 9.24], [9.69, 9.3, 4.44], [1.99, 7.06, 0.43], [0.33, 6.85, 5.22], [2.49, 7.01, 3.73], [1.04, 7.69, 7.56], [3.74, 9.54, 3.54], [2.46, 9.67, 6.03], [9.36, 3.67, 1.14], [7.93, 2.69, 6.47], [2.42, 9.61, 0.6], [6.59, 10.41, 3.91], [1.02, 4.1, 10.47], [10.61, 9.5, 10.53], [7.99, 8.08, 10.21]], "Ti": [[6.23, 3.24, 2.39], [6.56, 8.28, 0.56], [1.49, 2.06, 9.71], [10.6, 4.51, 9.09], [3.16, 2.35, 1.18], [10.63, 6.63, 6.94], [8.92, 3.58, 5.05], [7.47, 7.97, 8.43], [0.8, 5.72, 0.5], [3.59, 4.35, 6.18]]}}, "density": {"method": "The volume that VASP's r²SCAN+rVV10 gave after the learned potential's quench.", "known_error": "It was 4% from the measured density (root mean square) in 45 oxide glasses and dense films.", "g_per_cm3": 7.88}, "thermal_conductivity": {"method": "Calculated by the harmonic theory of Allen and Feldman, in r²SCAN+rVV10 without spin, by our plane-wave PAW DFT code. That relaxed the cell's atoms again at its volume, to 0.003 eV/Å, and found its force constants by perturbation theory, at 500 eV and Γ. They were interpolated to 4×4×4 wavevectors, with the long-ranged forces of the Born charges. A mode's diffusivity sums its couplings to the others by the heat flux, and we gave that sum's delta function a Gaussian's standard deviation of 1.1 meV, which is four spacings of the lower half of the modes. The modes have Bose–Einstein statistics, and the structure is frozen at every temperature. Anharmonicity, the long free paths of sound waves, any electrons' heat and a film's interfaces are left out.", "known_error": "It usually reads low, and it failed its check on films. For about 55 bulk oxide glasses at room temperature, it gave a median 0.8 of the measured value, and 0.65 to 1.1 for eight in ten. About a quarter of those were measured as diffusivities, which we multiplied by our own heat capacities. For 19 oxide and nitride films the median was 0.8 too, but that range was 0.5 to 1.6, and it predicted the changes between one laboratory's films no better than assuming none. In–Zn and In–Ga–Zn oxides read 0.45 to 0.75, and no oxide of Hf or Zr could be checked. Other temperatures are nearly unchecked, and the cold values can be much lower still, as Si₃N₄'s was at 100 K.", "at_300_k_w_per_m_k": 0.777, "along_x_y_and_z_at_300_k_w_per_m_k": [0.727, 0.75, 0.853], "by_temperature_w_per_m_k": {"100 K": 0.382, "150 K": 0.524, "200 K": 0.635, "250 K": 0.717, "300 K": 0.777, "400 K": 0.852, "500 K": 0.894, "600 K": 0.92}}, "dielectric_response": {"method": "Perturbation theory in r²SCAN+rVV10 by our DFT code, on a shifted 2×2×2 mesh, with the ions' part from the harmonic modes at Γ. One soft mode can dominate that part in a cell.", "known_error": "These weren't themselves checked against measurements. In 356 oxide cells both constants were a median 2% above those of a method in VASP, whose static constant erred by about 25% against measured oxides. That one was 1.6 to 1.8 times too high for five of nine films with much La or Zr, and only 0.4 to 0.6 of the four highest measured constants, those of Nb₂O₅, SrTa₂O₆, LaLuO₃ and a bismuth borate.", "electronic_dielectric_constant": 4.33, "static_dielectric_constant": 17.2, "mean_born_charges_e": {"Hf": 4.94, "Lu": 3.8, "O": -2.41, "Ti": 4.44}}, "run_times": ["r²SCAN+rVV10 relaxation, perturbation theory with a field and Allen–Feldman sums in our DFT code (101 atoms): 748 s on 16 vCPUs (AMD EPYC)."]}